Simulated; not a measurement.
{"formula": "MnFe8", "space_group": "I4/mmm", "property": "relaxed structure and formation energy", "method": {"name": "r²SCAN", "program": "dft", "known_error": "On magnetic metals in our tests, it missed measured formation enthalpies by 0.08 eV per atom and volumes by 2% on average. Its competing phases and elements may have used one too. Put on one zero, their energies agreed within 0.13 meV per atom in nine of ten, but about one magnetic run in fifty ended in another state."}, "notes": ["A learned potential took the relaxation's first steps, and DFT finished it. No distortion of lower symmetry was looked for, except any that an order of spins or orbitals brings, so the crystal may be unstable against one.", "The hull is built from a list of measured and predicted phases of these elements, in the same method. Most of those were relaxed by a learned potential and then loosely by DFT, which in a few left the potential's cell as it was.", "In our tests the cohesive energies of 22 transition metals missed by 0.4 eV per atom on average, and a compound carries its elements' errors in proportion.", "The states at the Fermi level are averaged over about 0.1 eV.", "A label such as Fe1 counts that element's sites, in the structure's order.", "The formation energy is relative to antiferromagnetic δ-Mn (lower in r²SCAN than its usual form) and ferromagnetic bcc Fe.", "Our list of phases has no other structure of this formula, so none was compared.", "r²SCAN puts the magnetic metals Cr, Fe and Co too low in energy beside many of their compounds, so one that has been made can seem unstable, most of all where that element is among its competing phases. In our tests, the formation energies of CoSb, Co₂P, Zr₂Co, HfCo₂, FeGe, FeSi and Cr₃Si lay about 0.1 to 0.2 eV per atom above measured ones, but those of Pt's alloys with Cr or Fe (CrPt₃, FePt, FePt₃ and Fe₃Pt) lay about as far below.", "r²SCAN can give a metal moments that are too large, or that the real one lacks, and can choose the wrong order."], "caution": "Some of these results are doubtful; see the notes after them.", "values": {"formation_energy_eV_per_atom": 0.047, "energy_above_hull_meV_per_atom": 47, "cohesive_energy_eV_per_atom": 4.46, "band_gap_eV": 0.0, "states_at_fermi_level_per_eV_per_atom": 0.7, "unenhanced_sommerfeld_coefficient_mJ_per_K2_per_mol_of_atoms": 1.66, "density_g_per_cm3": 7.79, "volume_Å3_per_atom": 11.88, "magnetic_order": "ferrimagnetic", "kind_of_order_is_decided_in_this_method": true, "net_moment_μB_per_formula_unit": 16.9, "dimensions_of_bonding": 3, "is_polar": false, "nearest_neighbours_Å": {"Fe–Fe": 2.42, "Mn–Fe": 2.53}, "neighbours": {"Mn": "12 Fe (8 at 2.53 and 4 at 2.81 Å) and 2 Mn at 3.01 Å", "Fe1": "10 Fe at 2.42 to 2.87 Å and 2 Mn at 2.53 Å", "Fe2": "11 Fe (8 at 2.49, 2 at 2.78 and 1 at 2.81 Å) and 1 Mn at 2.81 Å"}, "lowest_mixture_of_other_formulas": [{"formula": "Fe", "share_of_atoms": 0.889}, {"formula": "Mn", "share_of_atoms": 0.111}], "energy_above_that_mixture_meV_per_atom": 47}, "structure": {"cell": {"a": 8.434, "c": 3.007}, "sites": [["Mn", "2a", 0, 0, 0], ["Fe", "8h", 0.3297, 0.3297, 0], ["Fe", "8i", 0.3335, 0, 0]], "relaxed_in": "r²SCAN", "before_relaxation": {"source": "a calculated one from the Alexandria database", "space_group": "I4/mmm", "cell": {"a": 7.525, "c": 3.504}, "sites": [["Mn", "2a", 0, 0, 0], ["Fe", "8h", 0.3362, 0.3362, 0], ["Fe", "8i", 0.3294, 0, 0]]}}, "notes_on_the_results": {"notes": ["The crystal's relaxation moved far from the starting structure."]}, "run_times": {"relaxation_and_ground_state": ["The learned potential PET-OMat, first guess at the structure, which DFT may not use (9 atoms): 8 s on 4 vCPUs (AMD EPYC).", "r²SCAN single point, 21 runs (spin-polarised): from 7 s (9 atoms, 160 k-points) to 2.3 min (9 atoms, 648 k-points, light settings) on 4 vCPUs, summing to 13 min.", "r²SCAN single point, 35 runs (spin-polarised): from 8 s to 24 s (both of those: 9 atoms, 648 k-points, light settings) on 16 vCPUs (AMD EPYC), summing to 9.1 min.", "r²SCAN relaxation, 4 runs (9 atoms, 375 k-points, spin-polarised): from 10 s (2 steps) to 1.9 min (13 steps) on 4 vCPUs, summing to 3.9 min.", "r²SCAN single point, 7 runs (spin-polarised, light settings): from 27 s (18 atoms, 324 k-points) to 7.7 min (9 atoms, 648 k-points) on 16 vCPUs, summing to 18 min.", "r²SCAN single point, 2 runs (9 atoms, 648 k-points, spin-polarised, light settings): 3.8 to 4.6 min each on 4 vCPUs (Intel Xeon).", "r²SCAN single point, with its SCF unconverged (9 atoms, 648 k-points, spin-polarised, light settings): 7.2 min on 4 vCPUs (AMD EPYC 9R45).", "r²SCAN single point with band energies (9 atoms, 1,029 k-points, bands at 229 k-points, spin-polarised): 22 s on 16 vCPUs (AMD EPYC).", "Together these used 9.5 vCPU-hours."]}}